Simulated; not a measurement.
{"formula": "Ba2Cd2As3", "space_group": "C2/m", "property": "lattice thermal conductivity", "of": {"temperature_K": 600}, "method": {"name": "the phonons' Boltzmann equation with three-phonon, four-phonon and isotope scattering, and wave-like tunnelling between branches, on forces from r²SCAN+rVV10", "program": "The DFT code, phono3py 4.13 and FourPhonon 1.3, with our own scripts for the force constants", "known_error": "In our tests near 300 K, some in PBEsol, crystals that were too anharmonic for this method or had imaginary modes came out at 0.3 to 4 times the measured value."}, "notes": ["An element's sites are numbered in the order in which the structure lists them.", "Wavevectors q are in the reciprocal axes of the conventional cell."], "caution": "Some of these results are doubtful; see the notes after them.", "structure": {"cell": {"a": 17.216, "b": 4.56, "c": 12.747, "beta": 126.73}, "sites": [["Ba", "4i", 0.1077, 0, 0.4521], ["Ba", "4i", 0.2314, 0, 0.8318], ["Cd", "4i", 0.0893, 0, 0.1512], ["Cd", "4i", 0.4584, 0, 0.1855], ["As", "4i", 0.1156, 0, 0.9607], ["As", "4i", 0.3482, 0, 0.7005], ["As", "4i", 0.4278, 0, 0.383]], "relaxed_in": "r²SCAN+rVV10", "starting_structure": "a measured one from the Crystallography Open Database"}, "values": {"conductivity_W_per_m_K": null}, "ground_state": {"method": "r²SCAN+rVV10", "program": "dft", "energy_above_hull_meV_per_atom": 0, "magnetic_order": "none"}, "notes_on_the_results": {"notes": ["The conductivity isn't settled, since in displacements as large as thermal motion's at 600 K the cubic forces are 31.2% of the harmonic ones, and we trust force constants of the lattice at rest only up to 30%. Its phonons' widths are on average 5.3% of their frequencies. The fitted force constants give no imaginary phonon.", "The solution itself came to 0.93 W/(m K), as a mean over directions. That and the figures below may be far off, and count as no values. In our tests, crystals that were too anharmonic mostly came out at 0.4 to 0.9 times their measured conductivities, but CuI at 4 times. The force constants were fitted to the forces in 100 randomly displaced supercells, with Born charges found by perturbation theory with r²SCAN.", "By direction, the solution came to 0.84 W/(m K) along a, 1.12 along b and 0.92 along c, and its principal values are 0.76, 0.92 and 1.12. The lowest lies 8° from the normal to b and c.", "The heat capacity is 1.44 MJ/(m³ K). In displacements as large as classical thermal motion's, the cubic forces are 31% of the harmonic ones. The strongest bonds set that figure, which says little of a loosely held atom. Over all the modes, most of which carry little heat, the phonons' widths are on average 5.3% of their frequencies. Four-phonon collisions make 11% of the scattering of those that carry the heat.", "Half of the heat is carried by phonons below 31 cm⁻¹, and nine tenths below 83, in a spectrum that reaches 233 and whose widest gap runs from 190 to 229. Half is carried by free paths of over 18 nm, in modes that hold 0.56% of the heat capacity. Half is carried by phonons that are faster than 1.9 km/s, and half by those that live longer than 8.1 ps. These medians follow whichever modes still carry the heat, so more scattering can raise them.", "By frequency, in steps of 20 cm⁻¹ from zero, the shares of the heat are 25, 39, 19, 7, 6 and 4%, with 2% above 120. By branch, counted from the lowest at each wavevector, the first 6 carry 24, 23, 28, 2, 4 and 1%, and the other 36 together 17%.", "These are the 8 modes with the largest shares of the heat on this mesh of 450 wavevectors, each with its number of equivalent wavevectors, its frequency, speed and lifetime, and their joint share: branch 3 at q = (0, 1/15, 0), ×2, 19 cm⁻¹, 3.8 km/s, 40 ps, 4.8%; branch 3 at q = (0, 0, 1/5), ×2, 24 cm⁻¹, 3.6 km/s, 24 ps, 3.6%; branch 3 at q = (1/3, 0, −1/5), ×2, 27 cm⁻¹, 3.9 km/s, 15 ps, 2.8%; branch 3 at q = (1/3, 1/15, −1/5), ×4, 31 cm⁻¹, 3.7 km/s, 10 ps, 2.8%; branch 1 at q = (0, 1/15, 1/5), ×4, 16 cm⁻¹, 1.9 km/s, 34 ps, 2.5%; branch 3 at q = (1/3, 0, 0), ×2, 29 cm⁻¹, 3.4 km/s, 15 ps, 2.1%; branch 3 at q = (0, 1/15, 1/5), ×4, 32 cm⁻¹, 3.7 km/s, 7.7 ps, 2.0%; branch 2 at q = (1/3, 0, −1/5), ×2, 15 cm⁻¹, 2.1 km/s, 32 ps, 1.8%. The modes nearest Γ also stand for the longer waves that the mesh misses, so their shares, and those of the lowest frequencies, depend on the mesh.", "It would be 11% higher without four-phonon scattering, the same with one isotope of each element, and 1% lower by relaxation times, which treat every collision as resisting the flow. Tunnelling between modes gives 18% of it, or 0.17 W/(m K), which is left out of the shares of the heat above. Our own correction for the longest sound waves, which phono3py's mesh samples poorly, gives 13% of the conductivity. In grains of 100 nm, whose walls scatter every phonon, it is 0.76 W/(m K), or 82% as much. That includes 0.17 W/(m K) of tunnelling, which was calculated again with the walls' scattering added to the modes' widths. Of the heat in those grains, tunnelling aside, half is carried below 36 cm⁻¹ and nine tenths below 92, and the lowest three branches carry 69%. With tunnelling, the conductivity within such a grain is 0.68 W/(m K) along a, 0.92 along b and 0.74 along c. Tunnelling isn't calculated again for the mean values without four-phonon scattering and with one isotope of each element, but is held at 0.17 W/(m K).", "By the fitted force constants, the lowest optical mode at Γ is 50 cm⁻¹, with 64% of its kinetic energy on Cd (37% on Cd1 and 27% on Cd2), 21% on As (16% on As2) and 15% on Ba; and the lowest mode of the waves that double the cell, at q = (0, 0, 1/2), is 31 cm⁻¹, moving the atoms mostly along a, with 52% of its kinetic energy on Cd (33% on Cd1 and 19% on Cd2), 26% on Ba (26% on Ba2) and 22% on As (13% on As1). Under 40 cm⁻¹ the fit can be off by tens of cm⁻¹, and can hide a weak instability. A mode can be low because its atoms are heavy, so these shares needn't show which atom is held most loosely.", "At 600 K its phonons are strongly damped. Heat then also shifts their frequencies, which is left out, and can change the value by a third or more.", "A separate calculation of its harmonic spectrum, by frozen waves, found no imaginary mode at its own wavevectors.", "The remaining notes are on the crystal's structure and ground state.", "In r²SCAN+rVV10, a gap as narrow as this crystal's is often half the real one, or less."]}, "run_times": {"this_property": ["Drawing of randomly displaced supercells: 2 s on 4 vCPUs (AMD EPYC).", "r²SCAN+rVV10 single point, 104 runs: from 19 s (42 atoms, 12 k-points) to 4.2 min (70 atoms, 32 k-points) on 16 vCPUs, summing to 2.4 h.", "r²SCAN DFPT permittivity and Born charges with their ground state (14 atoms, 108 k-points, further k-points of its own for the field's response): 3.6 min on 16 vCPUs (Intel Xeon).", "phono3py and FourPhonon, phonon Boltzmann transport with three-phonon scattering and randomly sampled four-phonon processes, after a fit of force constants to given forces (14 atoms, 450 three-phonon q-points): 4.4 min on 16 vCPUs (AMD EPYC).", "Together these used 40 vCPU-hours."]}}